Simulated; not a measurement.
{"formula": "BaFeSi4O10", "space_group": "P2_12_12", "property": "Raman spectrum", "method": {"name": "harmonic modes at Γ, from force constants by displacements in r²SCAN+U, and Born charges and Raman tensors by perturbation theory in PBEsol, with Placzek's formula for a powder's areas at 532 nm and 300 K, off resonance", "program": "The DFT code, with our own scripts for the modes, their symmetries and their areas", "known_error": "In our tests on 11 magnets with a gap, ten of them with a U, half of 62 measured Raman lines were met within 1.2%, and nine in ten within 3.8%."}, "notes": ["Strongest means of largest area. Widths aren't calculated, and a narrow line may stand taller.", "At third order the DFT code takes a magnet only in a GGA without a U, whose gap is usually far too narrow, and the response may then be several times too large. So the lines' areas, the permittivity and any longitudinal frequency are unsettled, and nothing that rests on them counts as a value.", "Only a few kinds of bond are examined in naming a mode's motion, so it may also stretch others.", "Scattering by magnons is left out.", "The remaining notes are on the crystal's structure and ground state.", "In our tests on oxides, the gap in r²SCAN with a U missed measured ones by 0.5 eV on average, and was about as often too wide as too narrow.", "r²SCAN+U can choose the wrong magnetic order, or give one to a crystal that really has none."], "caution": "Some of these results are doubtful; see the notes after them.", "structure": {"cell": {"a": 7.416, "b": 7.564, "c": 8.084}, "sites": [["Ba", "2a", 0, 0, 0.0236], ["Fe", "2b", 0, 0.5, 0.81], ["Si", "4c", 0.1846, 0.2798, 0.3279], ["Si", "4c", 0.2426, 0.6844, 0.2948], ["O", "4c", 0.0274, 0.7194, 0.2731], ["O", "4c", 0.1499, 0.2762, 0.8528], ["O", "4c", 0.1923, 0.2552, 0.5263], ["O", "4c", 0.2259, 0.6266, 0.7769], ["O", "4c", 0.2251, 0.9705, 0.7194]], "relaxed_in": "r²SCAN+U (U = 2.5 eV on Fe)", "starting_structure": "a calculated one from the Materials Project"}, "values": {"lines_allowed_by_symmetry": 93, "strongest_line_cm-1": null, "strongest_line_percent_of_area": null, "strongest_line_efficiency_1e-9_per_cm_per_sr": null, "total_efficiency_1e-9_per_cm_per_sr": null, "lines": [{"frequency_cm-1": 43, "symmetry": "B3", "area_percent_of_strongest": null, "kinetic_energy_and_motion": "Ba 61%, O 32%"}, {"frequency_cm-1": 44, "symmetry": "B2", "area_percent_of_strongest": null, "kinetic_energy_and_motion": "Ba 61%, O 32%"}, {"frequency_cm-1": 56, "symmetry": "B1", "area_percent_of_strongest": null, "kinetic_energy_and_motion": "O 75%"}, {"frequency_cm-1": 72, "symmetry": "A", "area_percent_of_strongest": null, "kinetic_energy_and_motion": "Ba 48%, O 38%"}, {"frequency_cm-1": 75, "symmetry": "B1", "area_percent_of_strongest": null, "kinetic_energy_and_motion": "O 99%"}, {"frequency_cm-1": 77, "symmetry": "B3", "area_percent_of_strongest": null, "kinetic_energy_and_motion": "O 70%, Si 26%"}, {"frequency_cm-1": 83, "symmetry": "B2", "area_percent_of_strongest": null, "kinetic_energy_and_motion": "O 58%, Si 20%, Ba 18%"}, {"frequency_cm-1": 87, "symmetry": "B3", "area_percent_of_strongest": null, "kinetic_energy_and_motion": "O 66%, Ba 21%"}, {"frequency_cm-1": 90, "symmetry": "B2", "area_percent_of_strongest": null, "kinetic_energy_and_motion": "O 74%"}, {"frequency_cm-1": 99, "symmetry": "A", "area_percent_of_strongest": null, "kinetic_energy_and_motion": "O 62%, Si 26%"}, {"frequency_cm-1": 113, "symmetry": "A", "area_percent_of_strongest": null, "kinetic_energy_and_motion": "Ba 43%, Fe 31%, O 21%"}, {"frequency_cm-1": 115, "symmetry": "B3", "area_percent_of_strongest": null, "kinetic_energy_and_motion": "Ba 81%"}, {"frequency_cm-1": 118, "symmetry": "B2", "area_percent_of_strongest": null, "kinetic_energy_and_motion": "Ba 77%"}, {"frequency_cm-1": 125, "symmetry": "B1", "area_percent_of_strongest": null, "kinetic_energy_and_motion": "Ba 51%, O 33%"}, {"frequency_cm-1": 127, "symmetry": "B2", "area_percent_of_strongest": null, "kinetic_energy_and_motion": "O 54%, Si 25%, Fe 21%"}, {"frequency_cm-1": 133, "symmetry": "B3", "area_percent_of_strongest": null, "kinetic_energy_and_motion": "O 48%, Fe 31%, Si 19%"}, {"frequency_cm-1": 134, "symmetry": "A", "area_percent_of_strongest": null, "kinetic_energy_and_motion": "O 69%, Fe 18%"}, {"frequency_cm-1": 146, "symmetry": "B1", "area_percent_of_strongest": null, "kinetic_energy_and_motion": "O 59%, Fe 31%"}, {"frequency_cm-1": 152, "symmetry": "A", "area_percent_of_strongest": null, "kinetic_energy_and_motion": "O 56%, Fe 31%"}, {"frequency_cm-1": 156, "symmetry": "B1", "area_percent_of_strongest": null, "kinetic_energy_and_motion": "O 54%, Fe 33%"}, {"frequency_cm-1": 190, "symmetry": "B1", "area_percent_of_strongest": null, "kinetic_energy_and_motion": "O 67%, Si 20%"}, {"frequency_cm-1": 208, "symmetry": "A", "area_percent_of_strongest": null, "kinetic_energy_and_motion": "O 58%, Si 42%"}, {"frequency_cm-1": 217, "symmetry": "B3", "area_percent_of_strongest": null, "kinetic_energy_and_motion": "O 45%, Fe 43%"}, {"frequency_cm-1": 218, "symmetry": "B2", "area_percent_of_strongest": null, "kinetic_energy_and_motion": "Fe 67%, O 24%"}, {"frequency_cm-1": 242, "symmetry": "A", "area_percent_of_strongest": null, "kinetic_energy_and_motion": "O 95%"}, {"frequency_cm-1": 252, "symmetry": "B3", "area_percent_of_strongest": null, "kinetic_energy_and_motion": "Fe 48%, O 43%"}, {"frequency_cm-1": 256, "symmetry": "B2", "area_percent_of_strongest": null, "kinetic_energy_and_motion": "O 59%, Fe 28%"}, {"frequency_cm-1": 269, "symmetry": "B2", "area_percent_of_strongest": null, "kinetic_energy_and_motion": "O 96%"}, {"frequency_cm-1": 281, "symmetry": "B3", "area_percent_of_strongest": null, "kinetic_energy_and_motion": "O 81%"}, {"frequency_cm-1": 286, "symmetry": "B2", "area_percent_of_strongest": null, "kinetic_energy_and_motion": "O 81%"}, {"frequency_cm-1": 288, "symmetry": "B3", "area_percent_of_strongest": null, "kinetic_energy_and_motion": "O 95%"}, {"frequency_cm-1": 293, "symmetry": "B2", "area_percent_of_strongest": null, "kinetic_energy_and_motion": "O 86%"}, {"frequency_cm-1": 302, "symmetry": "A", "area_percent_of_strongest": null, "kinetic_energy_and_motion": "O 91%"}, {"frequency_cm-1": 309, "symmetry": "B1", "area_percent_of_strongest": null, "kinetic_energy_and_motion": "O 87%"}, {"frequency_cm-1": 311, "symmetry": "B3", "area_percent_of_strongest": null, "kinetic_energy_and_motion": "O 83%, Si 16%"}, {"frequency_cm-1": 322, "symmetry": "A", "area_percent_of_strongest": null, "kinetic_energy_and_motion": "O 90%"}, {"frequency_cm-1": 325, "symmetry": "B1", "area_percent_of_strongest": null, "kinetic_energy_and_motion": "Si 51%, O 49%"}, {"frequency_cm-1": 333, "symmetry": "B3", "area_percent_of_strongest": null, "kinetic_energy_and_motion": "O 92%"}, {"frequency_cm-1": 336, "symmetry": "B2", "area_percent_of_strongest": null, "kinetic_energy_and_motion": "O 77%"}, {"frequency_cm-1": 349, "symmetry": "A", "area_percent_of_strongest": null, "kinetic_energy_and_motion": "O 69%, Si 30%"}, {"frequency_cm-1": 363, "symmetry": "B1", "area_percent_of_strongest": null, "kinetic_energy_and_motion": "O 56%, Si 44%"}, {"frequency_cm-1": 365, "symmetry": "B2", "area_percent_of_strongest": null, "kinetic_energy_and_motion": "O 86%"}, {"frequency_cm-1": 367, "symmetry": "B3", "area_percent_of_strongest": null, "kinetic_energy_and_motion": "O 78%"}, {"frequency_cm-1": 372, "symmetry": "A", "area_percent_of_strongest": null, "kinetic_energy_and_motion": "O 84%, Si 16%"}, {"frequency_cm-1": 382, "symmetry": "B1", "area_percent_of_strongest": null, "kinetic_energy_and_motion": "O 89%"}, {"frequency_cm-1": 398, "symmetry": "B3", "area_percent_of_strongest": null, "kinetic_energy_and_motion": "O 85%"}, {"frequency_cm-1": 413, "symmetry": "A", "area_percent_of_strongest": null, "kinetic_energy_and_motion": "O 77%, Si 23%"}, {"frequency_cm-1": 415, "symmetry": "B1", "area_percent_of_strongest": null, "kinetic_energy_and_motion": "O 97%"}, {"frequency_cm-1": 416, "symmetry": "B2", "area_percent_of_strongest": null, "kinetic_energy_and_motion": "O 82%"}, {"frequency_cm-1": 416, "symmetry": "A", "area_percent_of_strongest": null, "kinetic_energy_and_motion": "O 62%, Si 38%"}, {"frequency_cm-1": 425, "symmetry": "A", "area_percent_of_strongest": null, "kinetic_energy_and_motion": "O 71%, Si 29%"}, {"frequency_cm-1": 432, "symmetry": "B3", "area_percent_of_strongest": null, "kinetic_energy_and_motion": "O 65%, Si 31%"}, {"frequency_cm-1": 433, "symmetry": "B2", "area_percent_of_strongest": null, "kinetic_energy_and_motion": "O 77%, Si 23%"}, {"frequency_cm-1": 434, "symmetry": "B1", "area_percent_of_strongest": null, "kinetic_energy_and_motion": "O 91%"}, {"frequency_cm-1": 456, "symmetry": "A", "area_percent_of_strongest": null, "kinetic_energy_and_motion": "O 86%"}, {"frequency_cm-1": 457, "symmetry": "B1", "area_percent_of_strongest": null, "kinetic_energy_and_motion": "O 83%, Si 17%"}, {"frequency_cm-1": 460, "symmetry": "B3", "area_percent_of_strongest": null, "kinetic_energy_and_motion": "O 73%, Si 22%"}, {"frequency_cm-1": 467, "symmetry": "B2", "area_percent_of_strongest": null, "kinetic_energy_and_motion": "O 63%, Si 29%"}, {"frequency_cm-1": 495, "symmetry": "B2", "area_percent_of_strongest": null, "kinetic_energy_and_motion": "O 60%, Si 30%"}, {"frequency_cm-1": 514, "symmetry": "B3", "area_percent_of_strongest": null, "kinetic_energy_and_motion": "O 59%, Si 31%"}, {"frequency_cm-1": 529, "symmetry": "B1", "area_percent_of_strongest": null, "kinetic_energy_and_motion": "O 72%, Si 28%"}, {"frequency_cm-1": 550, "symmetry": "A", "area_percent_of_strongest": null, "kinetic_energy_and_motion": "O 58%, Si 42%"}, {"frequency_cm-1": 575, "symmetry": "B1", "area_percent_of_strongest": null, "kinetic_energy_and_motion": "Si 62%, O 38%"}, {"frequency_cm-1": 578, "symmetry": "B3", "area_percent_of_strongest": null, "kinetic_energy_and_motion": "Si 64%, O 32%"}, {"frequency_cm-1": 601, "symmetry": "B2", "area_percent_of_strongest": null, "kinetic_energy_and_motion": "Si 55%, O 40%"}, {"frequency_cm-1": 646, "symmetry": "B2", "area_percent_of_strongest": null, "kinetic_energy_and_motion": "Si 75%, O 25%"}, {"frequency_cm-1": 665, "symmetry": "B3", "area_percent_of_strongest": null, "kinetic_energy_and_motion": "Si 67%, O 32%"}, {"frequency_cm-1": 666, "symmetry": "B1", "area_percent_of_strongest": null, "kinetic_energy_and_motion": "Si 68%, O 32%"}, {"frequency_cm-1": 750, "symmetry": "B3", "area_percent_of_strongest": null, "kinetic_energy_and_motion": "Si 87%"}, {"frequency_cm-1": 758, "symmetry": "B2", "area_percent_of_strongest": null, "kinetic_energy_and_motion": "Si 86%; stretches Si–O"}, {"frequency_cm-1": 761, "symmetry": "A", "area_percent_of_strongest": null, "kinetic_energy_and_motion": "Si 83%, O 17%; stretches Si–O"}, {"frequency_cm-1": 780, "symmetry": "A", "area_percent_of_strongest": null, "kinetic_energy_and_motion": "Si 84%, O 16%"}, {"frequency_cm-1": 786, "symmetry": "B1", "area_percent_of_strongest": null, "kinetic_energy_and_motion": "Si 78%, O 22%; stretches Si–O"}, {"frequency_cm-1": 966, "symmetry": "A", "area_percent_of_strongest": null, "kinetic_energy_and_motion": "O 70%, Si 30%; stretches Si–O"}, {"frequency_cm-1": 986, "symmetry": "B2", "area_percent_of_strongest": null, "kinetic_energy_and_motion": "O 59%, Si 41%; stretches Si–O"}, {"frequency_cm-1": 986, "symmetry": "B3", "area_percent_of_strongest": null, "kinetic_energy_and_motion": "O 58%, Si 42%; stretches Si–O"}, {"frequency_cm-1": 987, "symmetry": "B1", "area_percent_of_strongest": null, "kinetic_energy_and_motion": "O 58%, Si 42%; stretches Si–O"}, {"frequency_cm-1": 1015, "symmetry": "A", "area_percent_of_strongest": null, "kinetic_energy_and_motion": "O 79%, Si 21%; stretches Si–O"}, {"frequency_cm-1": 1019, "symmetry": "B1", "area_percent_of_strongest": null, "kinetic_energy_and_motion": "O 79%, Si 21%; stretches Si–O"}, {"frequency_cm-1": 1028, "symmetry": "B2", "area_percent_of_strongest": null, "kinetic_energy_and_motion": "O 77%, Si 23%; stretches Si–O"}, {"frequency_cm-1": 1032, "symmetry": "B3", "area_percent_of_strongest": null, "kinetic_energy_and_motion": "O 67%, Si 33%; stretches Si–O"}, {"frequency_cm-1": 1039, "symmetry": "B2", "area_percent_of_strongest": null, "kinetic_energy_and_motion": "O 68%, Si 32%; stretches Si–O"}, {"frequency_cm-1": 1058, "symmetry": "A", "area_percent_of_strongest": null, "kinetic_energy_and_motion": "O 79%, Si 21%; stretches Si–O"}, {"frequency_cm-1": 1068, "symmetry": "B3", "area_percent_of_strongest": null, "kinetic_energy_and_motion": "O 78%, Si 22%; stretches Si–O"}, {"frequency_cm-1": 1080, "symmetry": "B1", "area_percent_of_strongest": null, "kinetic_energy_and_motion": "O 65%, Si 35%; stretches Si–O"}, {"frequency_cm-1": 1089, "symmetry": "B3", "area_percent_of_strongest": null, "kinetic_energy_and_motion": "O 78%, Si 22%; stretches Si–O"}, {"frequency_cm-1": 1095, "symmetry": "A", "area_percent_of_strongest": null, "kinetic_energy_and_motion": "O 64%, Si 36%; stretches Si–O"}, {"frequency_cm-1": 1119, "symmetry": "B1", "area_percent_of_strongest": null, "kinetic_energy_and_motion": "O 82%, Si 18%; stretches Si–O"}, {"frequency_cm-1": 1128, "symmetry": "B2", "area_percent_of_strongest": null, "kinetic_energy_and_motion": "O 81%, Si 19%; stretches Si–O"}, {"frequency_cm-1": 1132, "symmetry": "A", "area_percent_of_strongest": null, "kinetic_energy_and_motion": "O 87%; stretches Si–O"}, {"frequency_cm-1": 1145, "symmetry": "B2", "area_percent_of_strongest": null, "kinetic_energy_and_motion": "O 83%, Si 17%; stretches Si–O"}, {"frequency_cm-1": 1156, "symmetry": "B3", "area_percent_of_strongest": null, "kinetic_energy_and_motion": "O 84%, Si 16%; stretches Si–O"}, {"frequency_cm-1": 1177, "symmetry": "B1", "area_percent_of_strongest": null, "kinetic_energy_and_motion": "O 79%, Si 21%; stretches Si–O"}], "optical_modes_by_where_symmetry_allows_them": {"Raman": "23A", "Raman and infrared": "22B1 + 24B2 + 24B3"}, "mean_electronic_permittivity_in_PBEsol": null}, "ground_state": {"method": "r²SCAN+U", "program": "dft", "energy_above_hull_meV_per_atom": 0, "magnetic_order": "ferromagnetic", "kind_of_order_is_decided_in_this_method": false}, "notes_on_the_results": {"notes": ["Those differ slightly, which adds to the error of any difference between the runs, and can by itself fail a check.", "Its lines under 50 cm⁻¹ aren't counted among the strongest, in the shares or in the efficiencies. They lie close to the laser's own line, and their areas go nearly as the inverse square of an unsure frequency. As calculated, and in percent of the strongest line above 50 cm⁻¹, those areas are 5 at 43 and 9 at 44 cm⁻¹.", "By the unsettled areas, the line of largest area above 50 cm⁻¹, at 1095 cm⁻¹ and of symmetry A, has an efficiency of 51.7 × 10⁻⁹ per cm and steradian, and 23% of the area of all the transverse lines above 50 cm⁻¹. Together, they have 230 × 10⁻⁹ per cm and steradian.", "In the vibration at 1095 cm⁻¹, with the largest move of an atom taken as 0.1 Å, the first-order changes of length include −0.05 to +0.15 Å for Si–O (1.58 to 1.64 Å long, and changing most at 1.58) and −0.09 to −0.03 Å for Fe–O (1.95 to 2.05 Å long, and changing most at 1.95).", "For the three strongest lines above 50 cm⁻¹ by the unsettled areas, the sites with at least 15% of the kinetic energy are: O4 (45%) and Si1 (25%) in the A line at 1095 cm⁻¹; O2 (35%), O5 (27%) and O1 (19%) in the A line at 456 cm⁻¹; Fe (31%), O1 (22%) and O5 (15%) in the A line at 152 cm⁻¹. An element's sites are numbered in the structure's order.", "With a least direct gap of only 0.87 eV in PBEsol, the Raman strengths are rough, and in our test a gap of 1.2 eV gave ZnO the wrong strongest line. They grow fast as a gap narrows, so any error in the gap shows in them, and a laser of 2.33 eV that is near the real gap, or above it, gives other strengths, by resonance.", "Polar modes are given at their transverse frequencies, with only the Raman area that is scattered within about 15 cm⁻¹ of those. Their longitudinal and oblique waves scatter at other frequencies, up to 1254 cm⁻¹, and are left out of the lines, the total and the shares.", "A separate calculation of its harmonic spectrum, by frozen waves, found no imaginary mode at its own wavevectors.", "The remaining notes are on the crystal's structure and ground state.", "The magnetic order is undecided, since the lowest states are too close to rank with confidence.", "The gap depends on the order: in r²SCAN+U and on the same k-points, another state, with opposed spins and no net moment, has a gap that is 0.10 eV wider."]}, "run_times": {"this_property": ["r²SCAN+U finite-difference Γ-point phonons with their ground state (32 atoms, 3×3×3 k-mesh, spin-polarised): 47 min on 16 vCPUs (AMD EPYC).", "PBEsol single point (32 atoms, 3×3×3 k-mesh, spin-polarised): 66 s on 4 vCPUs (Intel Xeon).", "PBEsol DFPT Raman tensors and χ⁽²⁾ with their ground state, 2 runs (32 atoms, spin-polarised): 14 min (3×3×3 k-mesh, 4×4×4 k-mesh for the field's response in a reduced basis) and 23 min (80 k-points, 96-point k-mesh for the field's response in a reduced basis) on 16 vCPUs (AMD EPYC).", "PBEsol single point (32 atoms, 3×3×3 k-mesh, spin-polarised): 57 s on 4 vCPUs (AMD EPYC).", "PBEsol single point (32 atoms, 96 k-points, spin-polarised): 80 s on 16 vCPUs (Intel Xeon).", "PBEsol DFPT permittivity and Born charges with their ground state (32 atoms, 3×3×3 k-mesh, 4×4×4 k-mesh for the field's response in a reduced basis, spin-polarised): 4.3 min on 16 vCPUs (Intel Xeon).", "PBEsol single point with band energies, 2 runs (32 atoms, 96 k-points, spin-polarised): 93 s (bands at 86 k-points) and 1.8 min (bands at 42 k-points) on 16 vCPUs.", "Together these used 25 vCPU-hours."]}}